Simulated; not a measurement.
{"formula": "Lu3GaSe2", "space_group": "Immm", "property": "band gap", "method": {"name": "HSE06, without phonons or spin–orbit coupling", "program": "dft", "known_error": "In our tests HSE06 closed several narrow gaps, of up to 0.3 eV, and an optical one of 0.75 eV. A zero can also be false where the real crystal has a lower symmetry."}, "notes": ["The calculation keeps the crystal's symmetry, so it could miss a gap that needs orbitals or charges to order, or atoms to pair."], "values": {"band_gap_eV": 0.0}, "structure": {"cell": {"a": 3.915, "b": 5.674, "c": 12.364}, "sites": [["Lu", "2a", 0, 0, 0], ["Lu", "4i", 0, 0, 0.3392], ["Ga", "2d", 0.5, 0, 0.5], ["Se", "4j", 0.5, 0, 0.1707]], "relaxed_in": "r²SCAN", "starting_structure": "a guess, made by putting other elements into another crystal's structure, and relaxing or resizing it with learned potentials"}, "ground_state": {"method": "r²SCAN", "program": "dft", "energy_above_hull_meV_per_atom": 0, "band_gap_eV": 0.0, "magnetic_order": "none"}, "run_times": {"this_property": ["HSE06 single point with band energies (6 atoms, 135 k-points, bands at 6 k-points): 35 s on 16 vCPUs (Intel Xeon)."]}}